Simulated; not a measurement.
{"series": "on α-cristobalite SiO₂(101) with 4.9 single silanols per nm²: first WF₆ binds at O–H and loses F as HF; and in this step H₂O replaces the grafted group's F with OH, releasing HF, with or without a helper, whose own adsorption counts in energies from the gas", "what_changes": "the helping molecule", "about": "These values are gathered from the members' own records, and the series may have further members that aren't given here. A pair of members is compared in the methods that have both. The methods disagree on it if two put it in opposite orders, each by more than any stated margin, and it's otherwise too close to tell if one is within that margin. Signs are counted likewise. A percentage is null where the mean size is within the margin. Agreement between methods doesn't show that they're right.", "quantities": [{"quantity": "the barrier from the lowest earlier minimum on the surface to the saddle, in eV", "methods_and_checks": ["Plane-wave PAW DFT on slabs in the DFT code, with no zero-point terms. A learned potential proposed the structures, r²SCAN+rVV10 converged them, and any other method is a single point on those. This sort of step missed our check against measurements. Against 4 measured apparent activation energies, of silanes with silica's OH and of water with Al–CH₃, with zero-point terms added, r²SCAN+rVV10 was off by 0.27 eV on average (31% of their mean size), and too low in 2. On the same structures the error was 0.26 eV (30%) in HSE06-D3(BJ), 0.28 eV (33%) in rev-vdW-DF2, 0.48 eV (56%) in RPBE. Of 5 differences over 0.3 eV between those cases, r²SCAN+rVV10 had the right sign in 3, and was off by 0.45 eV (55%) on average. One reference was measured in supercritical CO₂, and one is our slope through two measured rates. No barrier of a metal precursor, or on a nitride, was checked. As a rough test of energies, one molecule's ligand exchanges in r²SCAN+rVV10 released this share of a whole cycle's measured heat, which includes the film's condensation: 72% for Al₂O₃. RPBE has no dispersion term, so can put a state that dispersion binds, as it does a large adsorbed molecule, far too high. The methods' agreement is therefore also counted without it."], "members": [{"member": "none", "r²SCAN+rVV10": 0.75, "HSE06-D3(BJ)": 0.93, "rev-vdW-DF2": 0.87, "RPBE": 1.3, "ωB97M-V": 0.86}, {"member": "one H₂O from the gas, which passes the proton on", "r²SCAN+rVV10": 0.82, "HSE06-D3(BJ)": 0.98, "rev-vdW-DF2": 0.88, "RPBE": 1.32, "ωB97M-V": 0.88}], "agreement": {"margin": 0.03, "all methods but RPBE": {"on_each_member's_sign": {"agree": 2, "disagree": 0}, "on_each_pair's_order": {"agree": 0, "disagree": 0, "too_close_to_tell": 1}}, "all methods": {"on_each_member's_sign": {"agree": 2, "disagree": 0}, "on_each_pair's_order": {"agree": 0, "disagree": 0, "too_close_to_tell": 1}}, "HSE06-D3(BJ) against r²SCAN+rVV10": {"on_each_member's_sign": {"agree": 2, "disagree": 0}, "on_each_pair's_order": {"agree": 1, "disagree": 0}, "mean_difference": 0.17, "mean_absolute_difference_as_percent_of_the_mean_size": 21.7, "mean_absolute_difference_in_changes_between_members_as_percent_of_their_mean_size": 28.6}, "rev-vdW-DF2 against r²SCAN+rVV10": {"on_each_member's_sign": {"agree": 2, "disagree": 0}, "on_each_pair's_order": {"agree": 0, "disagree": 0, "too_close_to_tell": 1}, "mean_difference": 0.09, "mean_absolute_difference_as_percent_of_the_mean_size": 11.5, "mean_absolute_difference_in_changes_between_members_as_percent_of_their_mean_size": 85.7}, "ωB97M-V against r²SCAN+rVV10": {"on_each_member's_sign": {"agree": 2, "disagree": 0}, "on_each_pair's_order": {"agree": 0, "disagree": 0, "too_close_to_tell": 1}, "mean_difference": 0.085, "mean_absolute_difference_as_percent_of_the_mean_size": 10.8, "mean_absolute_difference_in_changes_between_members_as_percent_of_their_mean_size": 71.4}, "RPBE against r²SCAN+rVV10": {"on_each_member's_sign": {"agree": 2, "disagree": 0}, "on_each_pair's_order": {"agree": 0, "disagree": 0, "too_close_to_tell": 1}, "mean_difference": 0.525, "mean_absolute_difference_as_percent_of_the_mean_size": 66.9, "mean_absolute_difference_in_changes_between_members_as_percent_of_their_mean_size": 71.4}}}, {"quantity": "the largest rise on the whole way from the reactants to the products, any desorption included, in eV", "methods_and_checks": ["Plane-wave PAW DFT on slabs in the DFT code, with no zero-point terms. A learned potential proposed the structures, r²SCAN+rVV10 converged them, and any other method is a single point on those. This sort of step missed our check against measurements. Against 4 measured apparent activation energies, of silanes with silica's OH and of water with Al–CH₃, with zero-point terms added, r²SCAN+rVV10 was off by 0.27 eV on average (31% of their mean size), and too low in 2. On the same structures the error was 0.26 eV (30%) in HSE06-D3(BJ), 0.28 eV (33%) in rev-vdW-DF2, 0.48 eV (56%) in RPBE. Of 5 differences over 0.3 eV between those cases, r²SCAN+rVV10 had the right sign in 3, and was off by 0.45 eV (55%) on average. One reference was measured in supercritical CO₂, and one is our slope through two measured rates. No barrier of a metal precursor, or on a nitride, was checked. As a rough test of energies, one molecule's ligand exchanges in r²SCAN+rVV10 released this share of a whole cycle's measured heat, which includes the film's condensation: 72% for Al₂O₃. RPBE has no dispersion term, so can put a state that dispersion binds, as it does a large adsorbed molecule, far too high. The methods' agreement is therefore also counted without it."], "members": [{"member": "none", "r²SCAN+rVV10": 0.85, "HSE06-D3(BJ)": 0.93, "rev-vdW-DF2": 0.87, "RPBE": 1.3, "ωB97M-V": 0.86}, {"member": "one H₂O from the gas, which passes the proton on", "r²SCAN+rVV10": 1.48, "HSE06-D3(BJ)": 1.39, "rev-vdW-DF2": 1.38, "RPBE": 1.32, "ωB97M-V": 1.36}], "agreement": {"margin": 0.03, "all methods but RPBE": {"on_each_member's_sign": {"agree": 2, "disagree": 0}, "on_each_pair's_order": {"agree": 1, "disagree": 0}}, "all methods": {"on_each_member's_sign": {"agree": 2, "disagree": 0}, "on_each_pair's_order": {"agree": 0, "disagree": 0, "too_close_to_tell": 1}}, "HSE06-D3(BJ) against r²SCAN+rVV10": {"on_each_member's_sign": {"agree": 2, "disagree": 0}, "on_each_pair's_order": {"agree": 1, "disagree": 0}, "mean_difference": -0.005, "mean_absolute_difference_as_percent_of_the_mean_size": 7.3, "mean_absolute_difference_in_changes_between_members_as_percent_of_their_mean_size": 27.0}, "rev-vdW-DF2 against r²SCAN+rVV10": {"on_each_member's_sign": {"agree": 2, "disagree": 0}, "on_each_pair's_order": {"agree": 1, "disagree": 0}, "mean_difference": -0.04, "mean_absolute_difference_as_percent_of_the_mean_size": 5.2, "mean_absolute_difference_in_changes_between_members_as_percent_of_their_mean_size": 19.0}, "ωB97M-V against r²SCAN+rVV10": {"on_each_member's_sign": {"agree": 2, "disagree": 0}, "on_each_pair's_order": {"agree": 1, "disagree": 0}, "mean_difference": -0.055, "mean_absolute_difference_as_percent_of_the_mean_size": 5.6, "mean_absolute_difference_in_changes_between_members_as_percent_of_their_mean_size": 20.6}, "RPBE against r²SCAN+rVV10": {"on_each_member's_sign": {"agree": 2, "disagree": 0}, "on_each_pair's_order": {"agree": 0, "disagree": 0, "too_close_to_tell": 1}, "mean_difference": 0.145, "mean_absolute_difference_as_percent_of_the_mean_size": 26.2, "mean_absolute_difference_in_changes_between_members_as_percent_of_their_mean_size": 96.8}}}, {"quantity": "the saddle's energy from the gas, in eV", "methods_and_checks": ["Plane-wave PAW DFT on slabs in the DFT code, with no zero-point terms. A learned potential proposed the structures, r²SCAN+rVV10 converged them, and any other method is a single point on those. This sort of step missed our check against measurements. Against 4 measured apparent activation energies, of silanes with silica's OH and of water with Al–CH₃, with zero-point terms added, r²SCAN+rVV10 was off by 0.27 eV on average (31% of their mean size), and too low in 2. On the same structures the error was 0.26 eV (30%) in HSE06-D3(BJ), 0.28 eV (33%) in rev-vdW-DF2, 0.48 eV (56%) in RPBE. Of 5 differences over 0.3 eV between those cases, r²SCAN+rVV10 had the right sign in 3, and was off by 0.45 eV (55%) on average. One reference was measured in supercritical CO₂, and one is our slope through two measured rates. No barrier of a metal precursor, or on a nitride, was checked. As a rough test of energies, one molecule's ligand exchanges in r²SCAN+rVV10 released this share of a whole cycle's measured heat, which includes the film's condensation: 72% for Al₂O₃. RPBE has no dispersion term, so can put a state that dispersion binds, as it does a large adsorbed molecule, far too high. The methods' agreement is therefore also counted without it."], "members": [{"member": "none", "r²SCAN+rVV10": 0.01, "HSE06-D3(BJ)": 0.2, "rev-vdW-DF2": 0.18, "RPBE": 0.91, "ωB97M-V": 0.19}, {"member": "one H₂O from the gas, which passes the proton on", "r²SCAN+rVV10": -0.59, "HSE06-D3(BJ)": -0.4, "rev-vdW-DF2": -0.44, "RPBE": 0.58, "ωB97M-V": -0.41}], "agreement": {"margin": 0.03, "all methods but RPBE": {"on_each_member's_sign": {"agree": 1, "disagree": 0, "too_close_to_tell": 1}, "on_each_pair's_order": {"agree": 1, "disagree": 0}}, "all methods": {"on_each_member's_sign": {"agree": 0, "disagree": 1, "too_close_to_tell": 1}, "on_each_pair's_order": {"agree": 1, "disagree": 0}}, "HSE06-D3(BJ) against r²SCAN+rVV10": {"on_each_member's_sign": {"agree": 1, "disagree": 0, "too_close_to_tell": 1}, "on_each_pair's_order": {"agree": 1, "disagree": 0}, "mean_difference": 0.19, "mean_absolute_difference_as_percent_of_the_mean_size": 63.3, "mean_absolute_difference_in_changes_between_members_as_percent_of_their_mean_size": 0.0}, "rev-vdW-DF2 against r²SCAN+rVV10": {"on_each_member's_sign": {"agree": 1, "disagree": 0, "too_close_to_tell": 1}, "on_each_pair's_order": {"agree": 1, "disagree": 0}, "mean_difference": 0.16, "mean_absolute_difference_as_percent_of_the_mean_size": 53.3, "mean_absolute_difference_in_changes_between_members_as_percent_of_their_mean_size": 3.3}, "ωB97M-V against r²SCAN+rVV10": {"on_each_member's_sign": {"agree": 1, "disagree": 0, "too_close_to_tell": 1}, "on_each_pair's_order": {"agree": 1, "disagree": 0}, "mean_difference": 0.18, "mean_absolute_difference_as_percent_of_the_mean_size": 60.0, "mean_absolute_difference_in_changes_between_members_as_percent_of_their_mean_size": 0.0}, "RPBE against r²SCAN+rVV10": {"on_each_member's_sign": {"agree": 0, "disagree": 1, "too_close_to_tell": 1}, "on_each_pair's_order": {"agree": 1, "disagree": 0}, "mean_difference": 1.03, "mean_absolute_difference_as_percent_of_the_mean_size": 345.0, "mean_absolute_difference_in_changes_between_members_as_percent_of_their_mean_size": 45.0}}}, {"quantity": "the adsorption energy, in eV", "methods_and_checks": ["Plane-wave PAW DFT on slabs in the DFT code, with no zero-point terms. A learned potential proposed the structures, r²SCAN+rVV10 converged them, and any other method is a single point on those. This sort of step missed our check against measurements. Against 4 measured apparent activation energies, of silanes with silica's OH and of water with Al–CH₃, with zero-point terms added, r²SCAN+rVV10 was off by 0.27 eV on average (31% of their mean size), and too low in 2. On the same structures the error was 0.26 eV (30%) in HSE06-D3(BJ), 0.28 eV (33%) in rev-vdW-DF2, 0.48 eV (56%) in RPBE. Of 5 differences over 0.3 eV between those cases, r²SCAN+rVV10 had the right sign in 3, and was off by 0.45 eV (55%) on average. One reference was measured in supercritical CO₂, and one is our slope through two measured rates. No barrier of a metal precursor, or on a nitride, was checked. As a rough test of energies, one molecule's ligand exchanges in r²SCAN+rVV10 released this share of a whole cycle's measured heat, which includes the film's condensation: 72% for Al₂O₃. RPBE has no dispersion term, so can put a state that dispersion binds, as it does a large adsorbed molecule, far too high. The methods' agreement is therefore also counted without it."], "members": [{"member": "none", "r²SCAN+rVV10": -0.74, "HSE06-D3(BJ)": -0.73, "rev-vdW-DF2": -0.69, "RPBE": -0.4, "ωB97M-V": -0.68}, {"member": "one H₂O from the gas, which passes the proton on", "r²SCAN+rVV10": -1.41, "HSE06-D3(BJ)": -1.38, "rev-vdW-DF2": -1.31, "RPBE": -0.74, "ωB97M-V": -1.29}], "agreement": {"margin": 0.03, "all methods but RPBE": {"on_each_member's_sign": {"agree": 2, "disagree": 0}, "on_each_pair's_order": {"agree": 1, "disagree": 0}}, "all methods": {"on_each_member's_sign": {"agree": 2, "disagree": 0}, "on_each_pair's_order": {"agree": 1, "disagree": 0}}, "HSE06-D3(BJ) against r²SCAN+rVV10": {"on_each_member's_sign": {"agree": 2, "disagree": 0}, "on_each_pair's_order": {"agree": 1, "disagree": 0}, "mean_difference": 0.02, "mean_absolute_difference_as_percent_of_the_mean_size": 1.9, "mean_absolute_difference_in_changes_between_members_as_percent_of_their_mean_size": 3.0}, "rev-vdW-DF2 against r²SCAN+rVV10": {"on_each_member's_sign": {"agree": 2, "disagree": 0}, "on_each_pair's_order": {"agree": 1, "disagree": 0}, "mean_difference": 0.075, "mean_absolute_difference_as_percent_of_the_mean_size": 7.0, "mean_absolute_difference_in_changes_between_members_as_percent_of_their_mean_size": 7.5}, "ωB97M-V against r²SCAN+rVV10": {"on_each_member's_sign": {"agree": 2, "disagree": 0}, "on_each_pair's_order": {"agree": 1, "disagree": 0}, "mean_difference": 0.09, "mean_absolute_difference_as_percent_of_the_mean_size": 8.4, "mean_absolute_difference_in_changes_between_members_as_percent_of_their_mean_size": 9.0}, "RPBE against r²SCAN+rVV10": {"on_each_member's_sign": {"agree": 2, "disagree": 0}, "on_each_pair's_order": {"agree": 1, "disagree": 0}, "mean_difference": 0.505, "mean_absolute_difference_as_percent_of_the_mean_size": 47.0, "mean_absolute_difference_in_changes_between_members_as_percent_of_their_mean_size": 49.3}}}, {"quantity": "the reaction energy, in eV", "methods_and_checks": ["Plane-wave PAW DFT on slabs in the DFT code, with no zero-point terms. A learned potential proposed the structures, r²SCAN+rVV10 converged them, and any other method is a single point on those. This sort of step missed our check against measurements. Against 4 measured apparent activation energies, of silanes with silica's OH and of water with Al–CH₃, with zero-point terms added, r²SCAN+rVV10 was off by 0.27 eV on average (31% of their mean size), and too low in 2. On the same structures the error was 0.26 eV (30%) in HSE06-D3(BJ), 0.28 eV (33%) in rev-vdW-DF2, 0.48 eV (56%) in RPBE. Of 5 differences over 0.3 eV between those cases, r²SCAN+rVV10 had the right sign in 3, and was off by 0.45 eV (55%) on average. One reference was measured in supercritical CO₂, and one is our slope through two measured rates. No barrier of a metal precursor, or on a nitride, was checked. As a rough test of energies, one molecule's ligand exchanges in r²SCAN+rVV10 released this share of a whole cycle's measured heat, which includes the film's condensation: 72% for Al₂O₃. RPBE has no dispersion term, so can put a state that dispersion binds, as it does a large adsorbed molecule, far too high. The methods' agreement is therefore also counted without it."], "members": [{"member": "none", "r²SCAN+rVV10": -0.03, "HSE06-D3(BJ)": -0.1, "rev-vdW-DF2": -0.04, "RPBE": 0.19, "ωB97M-V": -0.05}, {"member": "one H₂O from the gas, which passes the proton on", "r²SCAN+rVV10": -0.03, "HSE06-D3(BJ)": -0.1, "rev-vdW-DF2": -0.04, "RPBE": 0.2, "ωB97M-V": -0.05}], "agreement": {"margin": 0.03, "all methods but RPBE": {"on_each_member's_sign": {"agree": 0, "disagree": 0, "too_close_to_tell": 2}, "on_each_pair's_order": {"agree": 0, "disagree": 0, "too_close_to_tell": 1}}, "all methods": {"on_each_member's_sign": {"agree": 0, "disagree": 2}, "on_each_pair's_order": {"agree": 0, "disagree": 0, "too_close_to_tell": 1}}, "HSE06-D3(BJ) against r²SCAN+rVV10": {"on_each_member's_sign": {"agree": 0, "disagree": 0, "too_close_to_tell": 2}, "on_each_pair's_order": {"agree": 0, "disagree": 0, "too_close_to_tell": 1}, "mean_difference": -0.07, "mean_absolute_difference_as_percent_of_the_mean_size": null, "mean_absolute_difference_in_changes_between_members_as_percent_of_their_mean_size": null}, "rev-vdW-DF2 against r²SCAN+rVV10": {"on_each_member's_sign": {"agree": 0, "disagree": 0, "too_close_to_tell": 2}, "on_each_pair's_order": {"agree": 0, "disagree": 0, "too_close_to_tell": 1}, "mean_difference": -0.01, "mean_absolute_difference_as_percent_of_the_mean_size": null, "mean_absolute_difference_in_changes_between_members_as_percent_of_their_mean_size": null}, "ωB97M-V against r²SCAN+rVV10": {"on_each_member's_sign": {"agree": 0, "disagree": 0, "too_close_to_tell": 2}, "on_each_pair's_order": {"agree": 0, "disagree": 0, "too_close_to_tell": 1}, "mean_difference": -0.02, "mean_absolute_difference_as_percent_of_the_mean_size": null, "mean_absolute_difference_in_changes_between_members_as_percent_of_their_mean_size": null}, "RPBE against r²SCAN+rVV10": {"on_each_member's_sign": {"agree": 0, "disagree": 0, "too_close_to_tell": 2}, "on_each_pair's_order": {"agree": 0, "disagree": 0, "too_close_to_tell": 1}, "mean_difference": 0.225, "mean_absolute_difference_as_percent_of_the_mean_size": null, "mean_absolute_difference_in_changes_between_members_as_percent_of_their_mean_size": null}}}]}